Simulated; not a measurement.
{"formula": "Ca2Ni3Si5", "space_group": "Ibam", "property": "relaxed structure and formation energy", "method": {"name": "r²SCAN", "program": "dft", "known_error": "On alloys and other crystals with few anions or none in our tests, it missed measured formation enthalpies by 0.05 eV per atom and volumes by 1.5% on average. Its competing phases and elements may have used any of our builds. Put on one zero, their energies agreed within 0.13 meV per atom in nine of ten, but about one magnetic run in fifty ended in another state."}, "notes": ["A learned potential took the relaxation's first steps, and DFT finished it. No distortion of lower symmetry was looked for, except any that an order of spins or orbitals brings, so the crystal may be unstable against one.", "The hull is built from a list of measured and predicted phases of these elements, in the same method. Most of those were relaxed by a learned potential and then loosely by DFT, which in a few left the potential's cell as it was.", "In our tests the cohesive energies of 22 transition metals missed by 0.4 eV per atom on average, and a compound carries its elements' errors in proportion.", "The states at the Fermi level are averaged over about 0.1 eV.", "A label such as Ni1 counts that element's sites, in the structure's order.", "The formation energy is relative to fcc Ca, ferromagnetic fcc Ni and diamond Si.", "Our list of phases has no other structure of this formula, so none was compared."], "values": {"formation_energy_eV_per_atom": -0.598, "energy_above_hull_meV_per_atom": 0, "cohesive_energy_eV_per_atom": 4.74, "band_gap_eV": 0.0, "states_at_fermi_level_per_eV_per_atom": 0.33, "unenhanced_sommerfeld_coefficient_mJ_per_K2_per_mol_of_atoms": 0.77, "density_g_per_cm3": 4.35, "volume_Å3_per_atom": 15.14, "magnetic_order": "none", "dimensions_of_bonding": 3, "is_polar": false, "nearest_neighbours_Å": {"Ni–Si": 2.31, "Ca–Si": 2.88}, "neighbours": {"Ca": "10 Si at 2.88 to 3.13 Å and 6 Ni at 3.00 to 3.25 Å", "Ni1": "6 Si (4 at 2.34 and 2 at 2.64 Å), 2 Ni at 2.79 Å and 4 Ca at 3.25 Å", "Ni2": "5 Si (3 at 2.31 and 2 at 2.32 Å) and 4 Ca (1 at 3.00, 2 at 3.04 and 1 at 3.18 Å)", "Si1": "4 Ni at 2.32 Å, 4 Si (2 at 2.79 and 2 at 2.94 Å) and 4 Ca at 3.07 Å", "Si2": "3 Ni (2 at 2.31 and 1 at 2.64 Å), 2 Si at 2.48 Å and 4 Ca (2 at 3.08 and 2 at 3.13 Å) [3 more Si at 2.79 to 2.94 Å]", "Si3": "3 Ni (1 at 2.31 and 2 at 2.34 Å), 2 Si at 2.48 Å and 4 Ca (1 at 2.88, 2 at 3.01 and 1 at 3.05 Å)"}, "shortest_distances_of_other_pairs_Å": {"Ca–Ca": 3.86}, "lowest_mixture_of_other_formulas": [{"formula": "Ca2Ni3Si6", "space_group": "Cmmm", "share_of_atoms": 0.55, "formation_energy_eV_per_atom": -0.566, "structure_is_from": "our own calculations"}, {"formula": "CaNi2Si2", "space_group": "I4/mmm", "share_of_atoms": 0.25, "formation_energy_eV_per_atom": -0.653, "structure_is_from": "the Materials Project"}, {"formula": "CaNiSi2", "space_group": "Cmcm", "share_of_atoms": 0.2, "formation_energy_eV_per_atom": -0.613, "structure_is_by_analogy": true}], "energy_above_that_mixture_meV_per_atom": -1}, "structure": {"cell": {"a": 9.718, "b": 11.171, "c": 5.579}, "sites": [["Ca", "8j", 0.2382, 0.3688, 0], ["Ni", "4a", 0, 0, 0.25], ["Ni", "8j", 0.1151, 0.6324, 0], ["Si", "4b", 0.5, 0, 0.25], ["Si", "8g", 0, 0.2367, 0.25], ["Si", "8j", 0.1486, 0.1068, 0]], "relaxed_in": "r²SCAN", "before_relaxation": {"source": "a calculated one from the Open Quantum Materials Database", "space_group": "Ibam", "cell": {"a": 9.717, "b": 11.258, "c": 5.589}, "sites": [["Ca", "8j", 0.2369, 0.3679, 0], ["Ni", "4a", 0, 0, 0.25], ["Ni", "8j", 0.113, 0.6338, 0], ["Si", "4b", 0.5, 0, 0.25], ["Si", "8g", 0, 0.2327, 0.25], ["Si", "8j", 0.1513, 0.106, 0]]}}, "notes_on_the_results": {"notes": ["The relaxed crystal is itself among the listed phases, one from OQMD.", "No lower state came from starting with parallel or opposed spins."]}, "run_times": {"relaxation_and_ground_state": ["The learned potential PET-OMat, first guess at the structure, which DFT may not use (20 atoms): 9 s on 4 vCPUs (Intel Xeon).", "r²SCAN single point, 11 runs: from 16 s (20 atoms, 144 k-points, light settings) to 2.8 min (40 atoms, 72 k-points, spin-polarised, light settings) on 4 vCPUs, summing to 11 min.", "r²SCAN single point, 2 runs (40 atoms, 72 k-points, spin-polarised, light settings): 4 s each on one H100 GPU.", "r²SCAN relaxation (20 atoms, 144 k-points, 5 steps): 81 s on 4 vCPUs (Intel Xeon Platinum 8124M).", "r²SCAN single point with band energies (20 atoms, 144 k-points, bands at 139 k-points): 14 s on 16 vCPUs (AMD EPYC).", "Together these used 52 vCPU-minutes and 8 s of an H100."]}}